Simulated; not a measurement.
{"material": "amorphous C₇₄H₁₉B₇ at 2.886 g/cm³", "family": "covalent amorphous films", "design": {"base": "C", "second": "H", "second_percent": 19, "third": "B", "third_percent": 7, "fourth": null, "fourth_percent": 0, "packing": 97}, "nominal_atomic_percent": {"B": 7.0, "C": 74.0, "H": 19.0}, "method": "One cell of this glass, which learned potentials quenched from the melt and DFT then relaxed. One cell's values scatter about the glass's. Springs hindered gas molecules from forming while it was hot, and where there is Si they also hinder any O from bonding to C or H. The density is an input. So fast a quench leaves far more dangling bonds than a real film has, and the composition may really crystallise or unmix. VASP then calculated the cells in r²SCAN+rVV10 at one k-point, without spin. A cell counts as relaxed if no force is over 0.15 eV/Å. A learned potential proposes how the ions follow a strain or a field, and directions in which it slides are pinned. That can leave one cell's modulus a fifth too high. The moduli are Voigt's averages, an upper bound. Neighbours are counted within 0.4 Å of the sum of their covalent radii but not across four-membered rings, and their means are over the atoms other than hydrogen. The mean bond length averages each kind of bond's median, and leaves out bonds to hydrogen. The formation energy is from the elements' crystals and molecules, whose runs had their own cutoff and k-meshes, with no correction. The electrons' responses are plain r²SCAN's. The spectrum is of independent electrons on a finer mesh, with the empty bands raised by HSE06's shift. The index is at 633 nm, from ε∞ in a finite field, with that spectrum's dispersion. A defect's absorption can pull a cell's index below √ε∞.", "check_against_measurements": {"summary": "Against measurements on deposited films, at their measured densities, this method's mean error, and its root-mean-square error in a change, were: Young's modulus 15% high and 31% (9 cases, and 4 with no value); index 31% high and 76% (10 cases, and 7 with no value); dielectric constant κ 4% low and 23% (13 cases, and 1 with no value). Over amorphous materials of all sorts, they were 1% high and 2% for 50 bond lengths, and 1% high and 13% for 53 coordination numbers. The index did no better than predicting no change. No formation energy or thermal conductivity was compared.", "properties": {"Young's modulus": {"bar": "missed, with an error in a change of 31%, against a bar of 22% and 143% for predicting no change", "least_change_taken_as_resolved": "37%"}, "dielectric constant κ": {"bar": "missed, with an error in a change of 23%, against a bar of 15% and 40% for predicting no change", "least_change_taken_as_resolved": "27%"}, "mean bond length": {"bar": "missed, with an error in a change of 2.7% among films, against a bar of 2% and 22% for predicting no change", "least_change_taken_as_resolved": "4%"}, "mean coordination number": {"bar": "missed, with an error in a change of 13% (15% among films), against a bar of 10% and 69% for predicting no change", "least_change_taken_as_resolved": "17%"}}, "failed": {"refractive index": "an error in a change of 76%, against a bar of 3.5% and 18% for predicting no change"}}, "atoms_in_the_cell": {"B": 8, "C": 86, "H": 22}, "density_g_per_cm3": 2.886, "youngs_modulus_gpa": 567.818, "mean_coordination": 3.734, "mean_bond_length_angstrom": 1.518, "formation_energy_ev_per_atom": 0.439, "pressure_gpa": 27.034, "bulk_modulus_gpa": 335.544, "shear_modulus_gpa": 233.102, "failures": [], "structure_from_the_learned_potential": {"cubic_cell_side_angstrom": 8.693, "positions_angstrom": {"B": [[3.849, 0.697, 0.384], [2.475, 5.432, 1.777], [3.307, 4.408, 3.552], [1.265, 3.375, 2.712], [7.599, 2.875, 7.482], [2.027, 4.918, 8.039], [4.556, 1.099, 6.84], [5.722, 0.591, 1.969]], "C": [[1.082, 8.577, 7.67], [6.913, 5.904, 4.622], [7.734, 7.55, 2.224], [7.984, 1.949, 2.189], [0.578, 7.416, 4.504], [5.282, 3.588, 8.107], [1.265, 7.326, 8.061], [7.821, 4.226, 2.975], [1.161, 8.647, 1.691], [8.435, 5.053, 7.013], [3.566, 7.541, 1.237], [3.298, 5.942, 5.275], [6.883, 5.481, 8.634], [6.095, 4.768, 7.639], [0.558, 1.983, 5.848], [8.067, 5.871, 8.208], [8.102, 6.736, 5.246], [2.428, 7.879, 2.19], [1.514, 1.403, 1.185], [1.028, 5.072, 4.64], [5.038, 1.487, 3.069], [3.736, 6.026, 1.15], [0.011, 0.811, 7.998], [6.223, 2.338, 8.106], [3.538, 1.458, 2.693], [4.737, 5.646, 5.623], [2.344, 6.45, 7.646], [6.153, 6.224, 0.91], [3.042, 3.786, 8.219], [7.731, 0.27, 0.296], [6.697, 4.489, 5.343], [1.052, 1.781, 8.5], [0.06, 2.657, 4.719], [8.219, 1.501, 6.743], [0.628, 2.178, 2.082], [0.258, 6.789, 0.267], [5.614, 7.557, 0.127], [4.259, 1.834, 5.494], [6.283, 2.131, 0.8], [7.161, 2.857, 3.075], [3.891, 7.962, 6.831], [5.341, 5.934, 6.974], [5.622, 2.885, 2.943], [3.11, 1.738, 1.271], [2.472, 4.691, 4.958], [3.411, 6.186, 3.754], [5.182, 4.255, 5.167], [4.649, 7.015, 7.782], [5.557, 6.576, 4.757], [5.006, 5.324, 1.415], [2.896, 0.208, 3.2], [0.839, 4.163, 7.46], [7.542, 2.189, 4.295], [2.558, 3.97, 2.175], [3.49, 6.67, 8.591], [5.635, 3.028, 1.538], [0.289, 3.124, 8.33], [4.815, 3.888, 0.84], [2.8, 1.566, 5.146], [6.879, 5.449, 3.161], [4.879, 4.055, 3.659], [6.631, 1.369, 4.952], [0.305, 5.739, 5.856], [0.988, 6.287, 3.642], [5.392, 5.234, 2.908], [6.992, 6.479, 2.105], [6.962, 1.163, 6.242], [8.539, 7.975, 1.087], [2.56, 0.215, 4.493], [5.229, 1.158, 4.504], [3.296, 3.3, 0.99], [7.122, 1.114, 1.366], [2.215, 6.53, 2.886], [7.184, 4.26, 6.727], [1.789, 7.911, 5.324], [4.826, 8.39, 1.063], [4.055, 3.458, 7.318], [4.825, 6.524, 3.476], [2.78, 7.044, 6.209], [3.418, 0.539, 7.65], [1.83, 1.689, 6.19], [0.411, 3.905, 3.918], [6.613, 8.417, 8.134], [6.005, 0.96, 7.335], [2.035, 1.027, 7.44], [4.425, 3.233, 5.946]], "H": [[1.209, 3.687, 6.576], [0.778, 0.221, 2.662], [6.231, 6.492, 6.694], [7.916, 7.938, 3.195], [2.472, 2.315, 4.442], [0.308, 8.354, 4.046], [0.115, 3.549, 0.611], [1.091, 6.298, 6.291], [3.134, 2.281, 3.237], [2.5, 3.925, 5.719], [0.227, 6.062, 2.924], [1.765, 5.161, 0.599], [4.519, 8.278, 5.993], [7.1, 7.819, 7.376], [7.685, 7.424, 5.969], [7.18, 3.786, 4.749], [0.735, 6.166, 1.013], [1.242, 8.531, 6.013], [5.692, 7.551, 5.19], [5.029, 7.366, 2.841], [8.185, 4.332, 1.951], [4.973, 0.109, 4.571]]}}, "structure_relaxed_by_dft": {"cubic_cell_side_angstrom": 8.693, "positions_angstrom": {"B": [[3.842, 0.665, 0.387], [2.507, 5.433, 1.812], [3.282, 4.119, 3.532], [1.258, 3.389, 2.71], [7.59, 2.865, 7.449], [2.031, 4.904, 8.04], [4.569, 1.105, 6.846], [5.765, 0.532, 2.008]], "C": [[1.076, 8.571, 7.675], [6.916, 5.921, 4.63], [7.678, 7.579, 2.247], [7.985, 1.966, 2.175], [0.572, 7.423, 4.5], [5.269, 3.625, 8.097], [1.237, 7.319, 8.061], [7.802, 4.231, 2.976], [1.141, 8.643, 1.701], [8.447, 5.056, 7.017], [3.559, 7.549, 1.211], [3.314, 5.982, 5.267], [6.882, 5.473, 8.645], [6.096, 4.784, 7.631], [0.557, 1.955, 5.828], [8.067, 5.859, 8.223], [8.113, 6.746, 5.246], [2.425, 7.888, 2.175], [1.518, 1.396, 1.191], [1.032, 5.082, 4.625], [5.062, 1.464, 3.073], [3.737, 6.031, 1.156], [0.02, 0.806, 8.014], [6.222, 2.358, 8.081], [3.566, 1.435, 2.68], [4.752, 5.664, 5.623], [2.339, 6.446, 7.662], [6.146, 6.214, 0.923], [3.023, 3.743, 8.234], [7.726, 0.281, 0.296], [6.712, 4.515, 5.343], [1.066, 1.77, 8.499], [0.036, 2.66, 4.737], [8.231, 1.47, 6.737], [0.634, 2.193, 2.084], [0.241, 6.793, 0.28], [5.62, 7.547, 0.132], [4.247, 1.843, 5.49], [6.298, 2.168, 0.777], [7.154, 2.848, 3.09], [3.899, 7.96, 6.829], [5.351, 5.949, 6.981], [5.637, 2.861, 2.934], [3.111, 1.725, 1.27], [2.5, 4.734, 4.848], [3.401, 6.463, 3.851], [5.21, 4.253, 5.185], [4.648, 7.015, 7.785], [5.574, 6.603, 4.768], [4.988, 5.316, 1.423], [2.904, 0.211, 3.189], [0.849, 4.153, 7.44], [7.534, 2.166, 4.305], [2.573, 3.946, 2.155], [3.485, 6.682, 8.601], [5.628, 3.024, 1.523], [0.287, 3.112, 8.306], [4.804, 3.897, 0.832], [2.8, 1.566, 5.143], [6.842, 5.459, 3.179], [4.856, 3.997, 3.685], [6.634, 1.318, 4.947], [0.313, 5.739, 5.852], [0.987, 6.296, 3.636], [5.32, 5.223, 2.926], [6.954, 6.487, 2.128], [6.973, 1.109, 6.242], [8.504, 7.98, 1.095], [2.564, 0.219, 4.493], [5.22, 1.155, 4.514], [3.3, 3.284, 0.975], [7.113, 1.128, 1.359], [2.24, 6.548, 2.929], [7.19, 4.265, 6.722], [1.782, 7.924, 5.324], [4.852, 8.389, 1.07], [4.027, 3.474, 7.308], [4.81, 6.56, 3.497], [2.769, 7.047, 6.235], [3.423, 0.546, 7.649], [1.847, 1.741, 6.194], [0.407, 3.902, 3.915], [6.617, 8.415, 8.138], [6.007, 0.954, 7.339], [2.035, 1.032, 7.433], [4.43, 3.234, 5.969]], "H": [[1.23, 3.705, 6.55], [0.762, 0.214, 2.669], [6.24, 6.511, 6.717], [7.899, 7.933, 3.223], [2.458, 2.304, 4.42], [0.316, 8.363, 4.033], [0.084, 3.562, 0.575], [1.091, 6.297, 6.288], [3.169, 2.254, 3.244], [2.611, 3.938, 5.61], [0.239, 6.091, 2.892], [1.749, 5.14, 0.622], [4.524, 8.261, 5.99], [7.114, 7.82, 7.378], [7.705, 7.43, 5.983], [7.209, 3.829, 4.743], [0.742, 6.181, 1.027], [1.226, 8.548, 5.987], [5.718, 7.576, 5.208], [5.036, 7.354, 2.8], [8.138, 4.332, 1.94], [4.935, 0.115, 4.595]]}}, "run_times": ["melt and quenches on learned NEPs in LAMMPS, and an anneal on PET-MAD-S 1.6, 6 runs (115 to 116 atoms): 4,013 to 4,430 s each on 4 vCPUs (Intel Xeon).", "r²SCAN+rVV10 relaxation in VASP, 6 runs (115 to 116 atoms): 271 to 798 s each on 16 vCPUs (AMD EPYC, Intel Xeon).", "r²SCAN response to a field in VASP, with no result, 2 runs: 30 to 42 s each on 16 vCPUs (Intel Xeon).", "r²SCAN+rVV10 elastic constants in VASP, 6 runs (115 to 116 atoms): 377 to 815 s each on 16 vCPUs (AMD EPYC, Intel Xeon).", "HSE06 levels in VASP, 4 runs (115 to 116 atoms): 46 to 394 s each on 16 vCPUs (AMD EPYC, Intel Xeon).", "r²SCAN optical spectrum in VASP, 4 runs (115 to 116 atoms): 148 to 366 s each on 16 vCPUs (AMD EPYC, Intel Xeon).", "r²SCAN response to a field in VASP, 2 runs (115 to 116 atoms): 320 to 1,277 s each on 16 vCPUs (AMD EPYC, Intel Xeon).", "r²SCAN+rVV10 force constants in VASP, with no result: 407 s on 16 vCPUs (AMD EPYC).", "r²SCAN+rVV10 force constants in VASP (116 atoms): 385 s on 16 vCPUs (Intel Xeon)."]}